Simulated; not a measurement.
{"formula": "CrP4", "space_group": "C2/c", "property": "sound speeds, the Debye temperature, and rough estimates of the thermal conductivity", "method": {"name": "Christoffel's equation for sound, starting from the crystal as relaxed in r²SCAN+D4", "program": "dft", "run_in": "r²SCAN+D4", "by_quantity": ["Debye temperature, longitudinal speed of sound, transverse speed of sound: r²SCAN+D4, from the elastic constants"], "in_general": "The elastic constants, from strained cells in the ground state's own method, give the speeds and the Debye temperature. Cahill's model gives the conductivity of a glass, and Slack's formula a rough one for the crystal, with no scattering calculated and the anharmonicity guessed from Poisson's ratio. In our test on 51 measured crystals, with r²SCAN's elastic constants, Slack's was typically off by a factor of 2.6, either way. The ground state's own program gives the stresses. Our own scripts fit the elastic constants to them, and apply the published formulas."}, "values": {"longitudinal_sound_speed_of_a_polycrystal_in_km/s": 7.34, "shear_sound_speed_of_a_polycrystal_in_km/s": 4.6, "Debye_mean_of_the_sound_speeds_in_km/s": 4.84, "highest_sound_speed_in_any_direction_in_km/s": 9.4, "lowest_sound_speed_in_any_direction_in_km/s": 2.65, "acoustic_impedance_of_a_polycrystal_in_MRayl": 28.1, "Debye_temperature_from_the_elastic_constants_in_K": 581, "least_lattice_thermal_conductivity_at_300_K_by_Cahill's_model_in_W/(m_K)": 1.21, "lattice_thermal_conductivity_at_300_K_by_Slack's_formula_in_W/(m_K)": 28.3}, "structure": {"cell": {"a": 5.17, "b": 10.788, "c": 5.863, "beta": 111.01}, "sites": [["Cr", "4e", 0, 0.0683, 0.25], ["P", "8f", 0.2268, 0.2745, 0.8109], ["P", "8f", 0.227, 0.4153, 0.3197]], "relaxed_in": "r²SCAN+D4", "starting_structure": "a calculated one from the Materials Project"}, "notes_on_the_results": {"notes": ["Sound, from the elastic constants by the DFT code's r²SCAN+D4: in a polycrystal 7.34 km/s lengthwise and 4.60 in shear, from a bulk modulus of 98.3 GPa, a shear modulus of 80.9 GPa and a density of 3.83 g/cm³. Its acoustic impedance is 28.1 MRayl.", "The three waves' speeds in km/s are 9.06, 6.20 and 4.47 along a; 8.35, 6.26 and 2.65 along b; 6.46, 4.97 and 2.89 along c. Over all directions they range from 2.65 to 9.40.", "Debye temperature: 581 K, from a mean speed of 4.84 km/s, which is over the single crystal's directions and weights the slowest waves most.", "Cahill's model gives 1.21 W/(m K) at 300 K for the conductivity that its lattice would have as a glass, which is roughly the least that it could have.", "Slack's formula gives 28 W/(m K) at 300 K, for 10 atoms in the primitive cell and a Grüneisen parameter of 1.20, which is only guessed from Poisson's ratio, 0.18. No scattering of phonons was calculated.", "A scan of these strained cells with the program dftd4 found no sharp step in D4."]}, "run_times": {"this_calculation": ["r²SCAN+D4 relaxation in a fixed cell for the elastic constants, 9 runs (20 atoms, 660 k-points, spin-polarised): from 2.9 min (2 steps) to 8.4 min (5 steps) on 16 vCPUs, summing to 42 min.", "dftd4, D4 dispersion coefficients under strain (20 atoms): 2 s on 4 vCPUs (AMD EPYC).", "Together these used 11 vCPU-hours."]}}